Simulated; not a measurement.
{"formula": "CuHgSeBr", "space_group": "Pmma", "property": "orbital make-up of the electronic states", "method": {"name": "r²SCAN+rVV10, with Löwdin's projections of the states", "program": "our DFT code", "known_error": "In our tests on 61 crystals, our DFT code and VASP agreed within 0.05 eV on a centre and 1 point on a share nine times in ten, but another choice of orbitals often changes a share by 10 to 60% of itself, and typically moves a centre by 0.1 eV, or by 0.3 for an early metal's d and 0.7 for a metal's p."}, "notes": ["Our DFT code projects the states on free atoms' orbitals, made orthogonal by Löwdin's method, and our own script averages over energy, so counts and shares are approximate.", "A shell's centre is the mean energy of the middle 80% of its filled states, over all its element's atoms, and its marks are the means around their 10% and 90% points. Its count includes its share of the bonds, so a formally empty shell has one too.", "Energies are from the valence-band top, and states are counted down to −12 eV, or −17 for Hg 5d, Se 4p and Br 4p. A shell may have gaps between its marks, so its centre is a mean and needn't be a level. Weight in a distant band can pull a mark far out, and the centre too.", "The shares of the highest filled and the lowest empty state are means over any states that are degenerate with them. Those within 0.3 eV can differ, since a flatter band nearby can outweigh that state.", "These states are calculated without spin–orbit coupling, which would split Br 4p, Hg 5d and Se 4p.", "The remaining notes are on the crystal's structure and ground state.", "r²SCAN binds monovalent Cu in halides too weakly against divalent Cu and the metal, by 0.3 to 0.5 eV for each Cu atom in our tests against measurement. So it makes the real CuCl, CuBr and CuI unstable, and halides with less Cu too stable.", "r²SCAN+rVV10 puts Cu's and Ag's filled d levels too high, so such a compound's gap is typically 0.6 to 1.1 eV too narrow, and can close."], "caution": "Some of these results are doubtful; see the notes after them.", "structure": {"cell": {"a": 9.883, "b": 4.264, "c": 9.631}, "sites": [["Cu", "4i", 0.1109, 0, 0.279], ["Hg", "2b", 0, 0.5, 0], ["Hg", "2f", 0.25, 0.5, 0.7152], ["Se", "4j", -0.004, 0.5, 0.7399], ["Br", "2e", 0.25, 0, 0.0486], ["Br", "2e", 0.25, 0, 0.4878]], "relaxed_in": "r²SCAN+rVV10", "starting_structure": "a measured one from the Crystallography Open Database"}, "values": {"filled_shells": {"Cu 3d": {"electrons_per_atom": 9.8, "centre_eV": -1.42, "lower_mark_eV": -3.3, "upper_mark_eV": -0.5}, "Hg 5d": {"electrons_per_atom": 9.9, "centre_eV": -7.16, "lower_mark_eV": -7.8, "upper_mark_eV": -6.2}, "Se 4p": {"electrons_per_atom": 4.8, "centre_eV": -3.65, "lower_mark_eV": -6.6, "upper_mark_eV": -0.9}, "Br 4p": {"electrons_per_atom": 5.6, "centre_eV": -3.32, "lower_mark_eV": -5.3, "upper_mark_eV": -1.0}}, "shares_within_0.3_eV_of_the_valence_band_top_percent": {"Cu 3d": 58, "Se 4p": 25, "Br 4p": 13, "Hg 5d": 1, "the rest": 3}, "shares_within_0.3_eV_of_the_conduction_band_bottom_percent": {"Se 4p": 30, "Br 4p": 7, "Cu 3d": 6, "Hg 5d": 4, "the rest": 53}, "shares_of_the_highest_filled_state_percent": {"Cu 3d": 58, "Se 4p": 39, "Hg 5d": 1, "the rest": 1}, "shares_of_the_lowest_empty_state_percent": {"Se 4p": 30, "Cu 3d": 7, "Hg 5d": 5, "Br 4p": 5, "the rest": 53}}, "ground_state": {"method": "r²SCAN+rVV10", "program": "our DFT code", "energy_above_hull_meV_per_atom": 23, "magnetic_order": "none"}, "notes_on_the_results": {"notes": ["The rest of the states lies in shells that aren't named, such as most elements' outer s, or in no orbital, as between the atoms. At the conduction-band bottom it is so large that the named shells are a poor description. Most metals' empty p shells aren't projected on, so their neighbours' counts and shares take in part of that weight."]}, "run_times": {"this_property": ["Our DFT code, r²SCAN+rVV10 single point with density of states (16 atoms, 63 k-points, 468-point k-mesh for the density of states): 47 s on 16 vCPUs (AMD EPYC)."]}}